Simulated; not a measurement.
{"formula": "C12H12GdNaO12", "space_group": "C222_1", "property": "magnetocrystalline anisotropy and orbital moments", "method": {"name": "r²SCAN with spin–orbit coupling, in the projected form, by second variation, and then self-consistently, without the spins' canting", "program": "dft", "known_error": "On insulators of Gd and Eu in our tests, the results that passed our checks missed the measured anisotropy by up to 0.4 meV for each such atom. r²SCAN has no unique form for spins that can tilt. On 60 random magnets with small cells, in the DFT code but with older PAW data and coarser k-meshes, the spin–orbit part in its multicollinear form, which we trust less, differed from the projected form's by a median of 21%, and had the other sign for 6."}, "notes": ["These values belong to the calculated collinear order, which may well not be the real one, and another order would have others.", "A half-filled f shell has next to no orbital moment, so its own anisotropy is small. In our tests on gadolinium and on compounds of it and of europium, the results that passed our checks missed the measured anisotropy by up to 0.4 meV for each such atom in insulators, in r²SCAN, and by up to 1.8 in metals, in PBEsol.", "The anisotropy is for 0 K, and includes the dipolar energy. We haven't tested the orbital moments against measurements.", "The remaining notes are on the crystal's structure and ground state.", "The gap in r²SCAN+rVV10 is typically 20 to 30% too narrow, by our tests.", "r²SCAN+rVV10 can choose the wrong magnetic order, or give one to a crystal that really has none."], "caution": "Some of these results are doubtful; see the notes after them.", "structure": {"cell": {"a": 6.807, "b": 30.394, "c": 7.455}, "sites": [["Na", "4b", 0, 0.1405, 0.25], ["Gd", "4b", 0, 0.6949, 0.25], ["H", "8c", 0.1192, 0.104, 0.5963], ["H", "8c", 0.1121, 0.3488, 0.3784], ["H", "8c", 0.1083, 0.0992, 0.9116], ["H", "8c", 0.2225, 0.2899, 0.2281], ["H", "8c", 0.1858, 0.0502, 0.2387], ["H", "8c", 0.1858, 0.0316, 0.7648], ["C", "4b", 0, 0.4144, 0.25], ["C", "4b", 0, 0.4634, 0.25], ["C", "4b", 0, 0.5548, 0.25], ["C", "4b", 0, 0.6036, 0.25], ["C", "8c", 0.0915, 0.2857, 0.3114], ["C", "8c", 0.106, 0.2425, 0.4129], ["C", "8c", 0.1773, 0.4865, 0.2581], ["C", "8c", 0.1778, 0.468, 0.7434], ["O", "8c", 0.0093, 0.1009, 0.5149], ["O", "8c", 0.0403, 0.2416, 0.5693], ["O", "8c", 0.0789, 0.3202, 0.4394], ["O", "8c", 0.1596, 0.3942, 0.2816], ["O", "8c", 0.1616, 0.3755, 0.7506], ["O", "8c", 0.1795, 0.2098, 0.3331]], "relaxed_in": "r²SCAN+rVV10", "starting_structure": "a measured one from the Crystallography Open Database"}, "values": {"anisotropy_constant_MJ_per_m3": 0.015, "anisotropy_energy_meV_per_magnetic_atom": 0.036, "easy_axis": "b", "hard_axis": "a", "direction_is_clear_of_the_known_error": false, "spin_magnetisation_T": 0.21, "orbital_moments_μB": {"spins along b": {"Gd": 0.015}, "spins along c": {"Gd": 0.014}}}, "ground_state": {"method": "r²SCAN+rVV10", "program": "dft", "energy_above_hull_meV_per_atom": 136, "magnetic_order": "ferromagnetic", "kind_of_order_is_decided_in_this_method": false}, "notes_on_the_results": {"notes": ["Spin–orbit coupling is added to the collinear state by second variation, and then self-consistently. In r²SCAN the spin moments within atomic spheres are Gd 6.87 μB. Without spin–orbit coupling, and on a rough k-mesh, the gap is about 3.1 eV. With the coupling, the narrowest in the self-consistent runs is 3.07 eV.", "The easiest direction comes out as b. Spins along c cost 0.0360 meV per magnetic atom more, and along a, the hardest, 0.0499. The barrier between the first two is K = 0.0150 MJ/m³. K is less than semilocal functionals can miss by for half-filled f shells, so which direction is easier isn't settled.", "In meV per magnetic atom, the energy along c less that along b is made of +0.068 from spin–orbit coupling in second variation, −0.001 from making it self-consistent and −0.031 from the dipolar fields between the atoms (without a sample's shape). Half the change in each element's spin–orbit energy is Na +0.000, Gd +0.070, H +0.000, C +0.000, O +0.001. That splits what two elements cause together equally between them, and would add up to the first part if second order were exact.", "Orbital moments are means over a site's atoms, projected on orthogonalised (Löwdin) atomic orbitals, in second variation, and positive where parallel to the atom's spin.", "The anisotropy field 2|K|/M would be 0.178 T and the hardness 0.65, but no field, magnetic hardness or energy product is given as a value, since K's sign isn't settled.", "The dipolar part is summed over the spin density of the run without spin–orbit coupling. It leaves out each atom's field on itself, taking an atom to be all the points that lie nearest to it.", "In its projected form, r²SCAN sees the spin density only along the direction that is being tested, so a tilt of the spins away from that direction has no exchange field. Symmetry lets the spins cant when they lie along some of these directions. The projected form leaves out the energy of that canting, which can exceed the whole anisotropy, and reverse its sign. Second variation in the multicollinear form, which includes canting but can also give an ion a false anisotropy, above all one of spin ½, comes out unstable, so the collinear order may be no minimum.", "The finest k-mesh has 120 points, with a smearing of 0.05 eV. The directions are compared by their free energies at that smearing. The PAW data and the cutoff, of 594 eV, are the defaults of the DFT code.", "The remaining notes are on the crystal's structure and ground state.", "The magnetic order is undecided, since the lowest states are too close to rank with confidence."]}, "run_times": {"this_property": ["r²SCAN single point (76 atoms, 15 k-points, spin-polarised): 58 s on 16 vCPUs (Intel Xeon).", "NumPy and SciPy, dipolar sum over the spin density: 95 s on 16 vCPUs (Intel Xeon).", "r²SCAN single point with force-theorem magnetic anisotropy, continued from the converged state, 2 runs (76 atoms, 15 k-points, spin-polarised): 85 s and 7.7 min (120-point k-mesh for the non-self-consistent bands) on 16 vCPUs (Intel Xeon).", "r²SCAN+SOC single point, 3 runs (76 atoms, 120 k-points, non-collinear): 5.7 to 14 min each on 16 vCPUs (Intel Xeon), summing to 27 min.", "r²SCAN single point with force-theorem magnetic anisotropy (76 atoms, 15 k-points, 120-point k-mesh for the non-self-consistent bands, spin-polarised): 4.4 min on 16 vCPUs (Intel Xeon).", "Together these used 12 vCPU-hours."]}}